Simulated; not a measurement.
{"fragment": "Al(C2H5)Br2", "formula": "AlC2H5Br2", "face": "Al₃Ti(110)", "about": "Part of a network of reactions for the thermal atomic layer deposition of Al3Ti on itself. The slab was cut from the crystal at rev-vdW-DF2's lattice (a = 3.833, c = 8.610 Å), and is 8.1 Å thick, with its lowest 57% of atoms held and Al outermost. In rev-vdW-DF2 it had the lowest surface energy of 23 endings of 9 low-index faces that aren't polar, each in its smallest cell, at chemical potentials midway between those of the film's equilibria with its two neighbouring solids. In rev-vdW-DF2's tests of this slab with Cl, CO and an adatom, a finer k-mesh than the energies' moved an energy of adsorption by up to 0.03 eV (1.9%), a wider cell (where the site was the same) by 0.007 eV (0.5%), and more held layers by 0.07 eV (4.5%), where the percentages are of those energies' mean size.", "method": "Plane-wave PAW DFT. rev-vdW-DF2 made the structures and vibrations, from starts that learned potentials proposed, and r²SCAN+rVV10, optB88-vdW and RPBE are single points on those structures. optB88-vdW is close kin to rev-vdW-DF2, so their agreement shows little, and RPBE has no dispersion, so it binds large fragments too weakly. A star marks what is adsorbed. Each fragment is alone in its cell on a clean face, where a film that grows is crowded and rough. Energies are electronic, with no zero-point energy unless they say so. The slab is Al66Ti18, with its lowest 48 atoms held, in a cell of 1.40 nm² by 27.5 Å, with a dipole correction. Its k-mesh is 2×2 shifted for structures and 3×3 shifted for energies, which are extrapolated from a Gaussian smearing of 0.2 eV. Each energy had a search for lower electronic states. rev-vdW-DF2's also tested for a magnet, and the other methods have spin only where it found one. Free molecules and solids were relaxed in rev-vdW-DF2 too, in cells and meshes of their own, and each method has one cutoff for them and the slab. Atoms count as bonded within 1.22 times the sum of their covalent radii plus 0.1 Å, and hollows of different stacking aren't told apart. Wavenumbers are with the slab held still, so by the reduced mass the stretch of a bond to one of its atoms is too low, by up to about half where that atom is much the lighter.", "search": "The learned potential PET-MAD relaxed 112 starts, which were made by docking it at random sites. It then tried 96 changes to the lowest. Another learned potential relaxed 144 more starts. DFT relaxed 5 of the proposed structures.", "known_errors": ["Against 9 binding energies of H, O and small molecules on Ru, Rh and Ir, derived from measurements, the mean absolute error was 0.33 eV (29% of the mean size) in rev-vdW-DF2, 0.49 (43%) in r²SCAN+rVV10, 0.33 (29%) in optB88-vdW and 0.29 (25%) in RPBE. In rev-vdW-DF2, all of them were too strong. RPBE's error is mostly that of NH₃ and two alkanes, which it binds too weakly or not at all. In rev-vdW-DF2, 7 differences between them of over 0.2 eV (0.61 on average) were 25% off, and 100% had the right sign. So rev-vdW-DF2 missed our pass mark (0.2 eV and 25%, with differences under 50% off and 85% right in sign). Trends between faces are barely tested. No measured case had a halogen, a precursor or a large ligand, or was on Mo or a compound.", "In all 26 whole reactions that were checked against tabulated enthalpies (of metal halides, carbonyls and RuO₄), all four methods put the way from the gaseous precursor to the film too far uphill, by a mean 1.6 to 1.9 eV a molecule (47% to 57% of the mean size). Their spread doesn't show this error, and how it's shared among the steps is unknown.", "A random 75 early fragments were searched again, about three times as hard and from another seed. In rev-vdW-DF2 that found a state over 0.1 eV lower (3% of a mean formation energy) in 6 of them, by at most 0.8 eV. The larger ones among them had had about 50 to 65 starts on PET-MAD, where later ones have 112."], "first_starts_that_became_something_else_on_PET-MAD": {"Al(C2H5)Br* + Br*": 4, "Al(C2H5)* + 2 Br*": 1}, "adsorption_energy_eV": {"reaction": "Al(C2H5)Br2(g) → Al(C2H5)Br2*", "rev-vdW-DF2": -1.93, "r²SCAN+rVV10": -2.01, "optB88-vdW": -1.92, "RPBE": -0.92, "range": "1.09 eV, 64% of their mean size (0.09 eV without RPBE)", "signs": "agree"}, "formation_energy_eV": {"reaction": "Al(solid) + 2 HBr(g) + 2 CH4(g) → Al(C2H5)Br2* + 2.5 H2(g)", "rev-vdW-DF2": -2.67, "r²SCAN+rVV10": -2.68, "optB88-vdW": -2.91, "RPBE": -1.42, "range": "1.49 eV, 62% of their mean size (0.24 eV without RPBE)", "signs": "agree"}, "desorption": {"about": "Whole, by detailed balance with an ideal gas, assuming that every collision sticks with no barrier, on 15 sites a nm². It may react sooner. The adsorbate's atoms vibrate harmonically on a rigid slab, with imaginary modes and those under 50 cm⁻¹ raised to that, which understates the entropy of what is loosely bound.", "°C": [200, 300, 400], "rev-vdW-DF2_zero_point_change_on_adsorbing_eV": -0.01, "free_energy_of_adsorption_at_10_Pa_eV": {"rev-vdW-DF2": [-0.55, -0.27, 0.0], "r²SCAN+rVV10": [-0.63, -0.36, -0.08], "optB88-vdW": [-0.54, -0.27, 0.01], "RPBE": [0.46, 0.74, 1.01]}, "log10_rate_constant_per_s": {"rev-vdW-DF2": [-2.1, 1.3, 3.7], "r²SCAN+rVV10": [-3.0, 0.6, 3.0], "optB88-vdW": [-2.1, 1.4, 3.7], "RPBE": [8.6, 10.2, 11.2], "range": [11.6, 9.6, 8.2], "range_without_RPBE": [0.9, 0.8, 0.7]}}, "in_rev-vdW-DF2": {"bonded": "Al to 4 Al and 1 Ti; Br to 1 Al (×2)", "bonds_to_the_slab_Å": {"Al1–Ti(s)": [2.79], "Al1–Al(s)": [2.96, 3.0, 3.0, 3.03], "Br2–Al(s)": [2.48], "Br3–Al(s)": [2.5]}, "own_bonds_Å": {"Al1–Br2": 2.66, "Al1–Br3": 2.63, "Al1–C4": 2.0, "C4–C7": 1.53}, "bader_charge_e": -1.07, "bader_charges_e": {"Al1": 1.25, "Br2": -0.8, "Br3": -0.81, "C4": -0.64, "C7": 0.02}, "work_function_eV": {"clean": 4.3, "with_it": 4.61}, "d_band_centre_of_the_bonded_atoms_when_clean_eV": 1.23, "largest_move_of_a_slab_atom_Å": 0.12, "wavenumbers_cm-1": "26 37 45 62 74 102 117 128 136 152 191 202 244 273 552 592 900 932 993 1160 1212 1350 1383 1430 1447 2899 2900 2936 2957 2968", "structure_Å": "Al1 0.00 0.00 1.56; Br2 1.63 1.83 2.58; Br3 1.36 -1.99 2.61; C4 -1.32 0.24 3.04; H5 -1.67 1.29 3.00; H6 -0.71 0.17 3.95; C7 -2.52 -0.70 3.12; H8 -2.20 -1.76 3.14; H9 -3.13 -0.53 4.02; H10 -3.19 -0.58 2.25; Ti(s) 0.12 -0.03 -1.23; Al(s) -1.25 -2.18 -0.07; Al(s) 1.53 2.14 0.12; Al(s) 1.53 -2.19 0.12; Al(s) -1.25 2.14 -0.06"}, "doubts": ["Some of these results are doubtful; see the notes after them."], "notes_on_the_results": {"doubts": ["In DFT 1 of its 5 starts didn't stay whole, and the lowest of those became AlBr2* + C2H5*, so this minimum may be a high and short-lived one, whose energy is no guide to how strongly the face binds it."]}, "run_times": ["a search for a fragment's poses with the learned potential PET-MAD (94 atoms): 693 s on 16 vCPUs (AMD EPYC).", "relaxations with a learned potential, and not DFT (94 atoms): 23 s on one shared H100.", "rev-vdW-DF2 relaxation of a slab, 6 runs (84 to 94 atoms): 22 to 768 s each on 16 vCPUs (AMD EPYC, Intel Xeon).", "rev-vdW-DF2 single point on a slab, with a search for lower electronic states, 3 runs (84 to 94 atoms): 15 to 744 s each on 16 vCPUs (AMD EPYC, Intel Xeon).", "r²SCAN+rVV10 single point on a slab, with a search for lower electronic states, 2 runs (84 to 94 atoms): 85 to 263 s each on 16 vCPUs (AMD EPYC, Intel Xeon).", "optB88-vdW single point on a slab, with a search for lower electronic states, 2 runs (84 to 94 atoms): 29 to 40 s each on 16 vCPUs (AMD EPYC).", "RPBE single point on a slab, with a search for lower electronic states, 2 runs (84 to 94 atoms): 21 to 40 s each on 16 vCPUs (AMD EPYC).", "rev-vdW-DF2 force constants of an adsorbate by finite differences in the DFT code, 2 runs (94 atoms): 622 to 724 s each on 16 vCPUs (Intel Xeon)."]}